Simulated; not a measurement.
{"formula": "CaTiO3", "space_group": "Pm-3m", "property": "relaxed structure and ground state", "method": {"name": "r²SCAN", "program": "VASP 6.6.1", "in_general": "The crystal is relaxed with density functional theory in VASP, a plane-wave PAW code, using r²SCAN, a meta-GGA functional, with spin. DFT starts from a learned potential's guess (PET-MAD or PET-OMat) where that lies near the starting structure, and from the starting structure too where the guess goes far. A few collinear magnetic orders are tried wherever a moment survives, and the relaxation keeps the starting symmetry unless such an order lowers it. All this is at 0 K, for perfectly ordered crystals, without zero-point energy, spin–orbit coupling, a Hubbard U or long-range dispersion forces. VASP gives the energies, forces and stresses, and our own optimiser moves the atoms and the cell, with the stress corrected for the finite cutoff."}, "structure": {"cell": {"a": 3.851}, "sites": [["Ca", "1a", 0, 0, 0], ["Ti", "1b", 0.5, 0.5, 0.5], ["O", "3c", 0, 0.5, 0.5]], "relaxed_in": "r²SCAN", "starting_structure": "a calculated one from the Materials Project", "before_relaxation": {"space_group": "Pm-3m", "cell": {"a": 3.889}, "sites": [["Ca", "1a", 0, 0, 0], ["Ti", "1b", 0.5, 0.5, 0.5], ["O", "3c", 0, 0.5, 0.5]]}}, "values": {"volume_Å3_per_atom": 11.42, "density_g_per_cm3": 3.95, "formation_energy_eV_per_atom": -3.395, "cohesive_energy_eV_per_atom": 6.43, "band_gap_eV": 2.31, "least_direct_gap_eV": 2.8, "magnetic_order": "none"}, "notes_on_the_results": {"notes": ["Relaxed CaTiO₃: space group Pm-3m, 5 atoms in the primitive cell, 11.42 Å³ per atom, 3.95 g/cm³", "Neighbours: Ca has 12 O at 2.72 Å [CaO₁₂ cuboctahedron]. Ti has 6 O at 1.93 Å [TiO₆ octahedron]. O has 2 Ti at 1.93 Å (180° apart) and 4 Ca at 2.72 Å. The shortest Ca–Ti distance is 3.33 Å, Ca–Ca 3.85 Å and Ti–Ti 3.85 Å.", "Formation energy: −3.395 eV per atom, from fcc Ca (space group Fm-3m), ω-Ti (space group P6/mmm, lower in r²SCAN than its usual form) and O₂ molecules.", "Cohesive energy: 6.43 eV per atom, from free atoms. The elements' own are Ca 2.09, Ti 4.67, O 2.81.", "Magnetism: no moments survive from a start with parallel spins.", "Band gap (r²SCAN): 2.31 eV, indirect, from R to Γ. The least direct gap is 2.80 eV, at Γ."], "on_the_method": {"caveats": ["At room temperature the crystal is orthorhombic, so a measurement may be of that form and not of this one."]}}, "run_times": {"this_calculation": ["VASP, r²SCAN single point, 2 runs (5 atoms): 38 s (500 k-points) and 44 s (5×5×5 k-mesh, spin-polarised, light settings) on 4 vCPUs (AMD EPYC).", "The learned potential PET-OMat, finite-difference Hessian to precondition DFT's relaxation (5 atoms): 8 s on 4 vCPUs (AMD EPYC).", "VASP, r²SCAN relaxation (5 atoms, 5×5×5 k-mesh, 1 step): 24 s on 4 vCPUs (AMD EPYC).", "VASP, r²SCAN single point with band energies (5 atoms, 256 k-points, bands at 49 k-points): 53 s on 4 vCPUs (AMD EPYC).", "Together these used 11 vCPU-minutes."]}}